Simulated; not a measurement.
{"formula": "Sb2S3", "space_group": "C2/m", "property": "point defect", "of": {"defect": "Sb vacancy", "site": ["Sb", "4i", 0.1284, 0, 0.4894]}, "method": {"name": "r²SCAN+rVV10 supercell at one k-point, searched from several starting structures in PBEsol, corrected for its size, and set against HSE06's band edges", "program": "VASP 6.6.1, with our DFT code for the band edges and the permittivity, and pydefect 0.10.1 for the correction"}, "notes": ["Charges from +1 to −3 were calculated, in a supercell of 50 atoms whose images lie 11.2 Å apart. There, at one mean-value k-point, away from Γ, VASP relaxed 32 defect structures with PBEsol, and then, with r²SCAN+rVV10, the best at each charge that the defect held. A relaxation stops, often at its first step in the second functional, once it is predicted to gain under 4 meV more in the first or 8 meV in the second, and that gain is counted. One that runs out of steps may have up to 50 meV left. The size correction (after Kumagai and Oba) uses a static permittivity of 9 to 70 by axis. Of two sites it is on the one that is lowest at a charge of −3, by 0.10 eV in PBEsol. Its other charges were started only there, and on another site its levels may differ.", "At a charge of −1 or above, the vacancy's holes can bond the anions around it in many ways. So further starting structures brought those anions together, or moved one towards the empty site. The most promising new structures, if any, were also relaxed in r²SCAN+rVV10, and count where it finds them clearly lower. A still lower one isn't ruled out.", "Only the nearest neighbours are listed, so longer bonds may be left out.", "The remaining notes are on the crystal's structure and ground state.", "The gap in r²SCAN+rVV10 is typically 20 to 30% too narrow, by our tests."], "caution": "The crystal's structure or ground state is in some doubt; see the notes after the results.", "structure": {"cell": {"a": 13.762, "b": 3.805, "c": 11.176, "beta": 80.95}, "sites": [["Sb", "4i", 0.1284, 0, 0.4894], ["Sb", "4i", 0.2847, 0, 0.8319], ["S", "4i", 0.1342, 0, 1.0729], ["S", "4i", 0.2925, 0, 0.3682], ["S", "4i", 0.4263, 0, 0.6556]], "relaxed_in": "r²SCAN+rVV10", "starting_structure": "a guess, made by putting other elements into a known structure and scaling its cell"}, "values": {"host_band_gap_eV": 1.61, "stable_charges": [1, -3], "transition_levels": [{"charges": "+1/-3", "above_valence_band_eV": 0.73, "below_conduction_band_eV": 0.88}], "formation_energy_with_fermi_level_at_valence_band_top_eV": {"+1": 0.38, "-1": 2.11, "-3": 3.29}, "formation_energy_with_fermi_level_in_mid_gap_eV": 0.88, "growth_for_these_energies": {"favours_the_defect": "most", "chemical_potentials_from_elements_at_0_K_eV": {"Sb": -0.36}, "in_equilibrium_with": ["solid SbS₂ (structure by analogy)"]}, "opposite_growth": {"chemical_potentials_from_elements_at_0_K_eV": {"Sb": -0.09}, "in_equilibrium_with": ["solid SbS (structure by analogy)"], "adds_to_formation_energy_eV": 0.27}}, "ground_state": {"method": "r²SCAN+rVV10", "program": "our DFT code", "energy_above_hull_meV_per_atom": 50, "magnetic_order": "none"}, "notes_on_the_results": {"notes": ["Aligned by the mean electrostatic potential, HSE06's valence-band top lies 0.23 eV below r²SCAN+rVV10's, and its conduction-band bottom 0.16 eV above r²SCAN+rVV10's, whose gap is 1.21 eV with the supercell's settings. These values leave out spin–orbit coupling, which narrows the ground state's gap by 0.04 eV. Unless it is said below, a deep level stays put while those edges move, so its depth changes by that edge's shift.", "The level (+1/−3) takes more than one electron at once (negative U), and there the charge 0 lies 0.88 eV higher by a hydrogen-like estimate, −1 lies 0.28 eV higher and −2 lies 0.64 eV higher by a hydrogen-like estimate.", "At a charge of −3, its 5 nearest S (at first 2.44 to 2.81 Å away) move by up to 0.3 Å outwards and 0.1 Å inwards. At a charge of +1, one S atom nearby moves 2.3 Å, into the empty site, and then has 2 S at 2.09 Å.", "At a charge of −1 it or the atoms near it can rearrange, but the best such structure that was found misses being stable by 0.28 eV where it comes nearest: one S atom nearby moves 1.0 Å towards the site, and then has 1 S at 2.07 Å, while one other S atom moves 0.6 Å towards the site.", "With the Fermi level less than 0.51 eV below the conduction-band bottom its energy is below zero, so it would form until it had pushed the Fermi level back.", "The remaining notes are on the crystal's structure and ground state.", "The crystal's relaxation moved far from the starting structure.", "Started from a learned potential's guess instead, DFT relaxes the crystal into another form, with space group C2/m and 26.08 Å³ per atom, which is 12 meV per atom lower.", "The crystal lies 50 meV per atom above another structure of this formula, one from the Materials Project in space group Pnma."], "on_the_method": {"known_error": "This sort of defect wasn't checked systematically, but donors' levels deeper than 0.1 eV were 0.4 eV from measured ones on average, and anion vacancies' 0.6 eV; formation energies were 0.5 eV off for Schottky and Frenkel pairs, nearly all in halides, and a like calculation of neutral oxygen vacancies was 0.8 eV off."}}, "run_times": {"this_property": ["Our DFT code, r²SCAN single point, 2 runs (10 atoms): 7 s (36 k-points) and 14 s (144 k-points) on 4 vCPUs (AMD EPYC).", "Our DFT code, r²SCAN single point with band energies (10 atoms, 36 k-points, bands at 98 k-points): 6 s on 16 vCPUs (AMD EPYC).", "Our DFT code, r²SCAN single point with band energies, 2 runs (10 atoms, 36 k-points): 9 s (bands at 15 k-points) and 12 s (bands at 31 k-points) on 4 vCPUs (AMD EPYC).", "Our DFT code, HSE06 single point with band energies (10 atoms, 60 k-points, bands at 3 k-points): 2.5 min on 16 vCPUs (AMD EPYC).", "Our DFT code, r²SCAN single point with band energies (10 atoms, 96 k-points, bands at 4 k-points): 12 s on 4 vCPUs (Intel Xeon).", "Our DFT code, r²SCAN DFPT Γ-point phonons, permittivity and Born charges with their ground state (10 atoms, 96 k-points, further k-points of its own for the field's response): 47 s on 16 vCPUs (AMD EPYC).", "Our DFT code, r²SCAN DFPT Γ-point phonons with their ground state (10 atoms, 405 k-points): 82 s on 16 vCPUs (AMD EPYC).", "pydefect, finite-size charge corrections, 39 runs: 2 to 7 s each on 4 vCPUs, summing to 1.8 min.", "Its runs, timed or not, include those on the perfect crystal, and any on an element, but not those behind its hull of competing phases."]}}